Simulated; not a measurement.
{"formula": "Ta2PdSe6", "space_group": "C2/m", "property": "Seebeck coefficient against doping and temperature", "of": {"carriers": "electrons"}, "method": {"name": "Boltzmann equation at a constant relaxation time, on r²SCAN's bands with spin–orbit coupling and without rVV10", "program": "The DFT code and BoltzTraP2 26.3.1", "known_error": "In our tests on six undoped semimetals at 300 K, it had the wrong sign in four, and missed the measured coefficients by 9 to 177 μV/K. In later tests with the DFT code on ScAs and WSi₂, whose bands overlap by over 1 eV, it had the right signs, and missed their small coefficients by up to 7 μV/K. Our only test on a doped crystal whose bands overlap by over 0.1 eV in r²SCAN was Cu₃SbSe₄, which is really a semiconductor, and there it missed measured coefficients by up to 340 μV/K. Our checks add no k-points between the lines that a note describes, so a value can occasionally be off by several times what they show, above all where many bands cross near an edge, as in a supercell."}, "notes": ["Each mass is that of one parabolic band with as many electrons and the same conductivity or Seebeck coefficient. Those are of the electrons alone, and count the undoped crystal's own among them.", "While one sign of carrier conducts, the coefficient depends on how the relaxation time changes with energy, and not on its length. The second set of values has scattering in proportion to the density of states, which in doped crystals missed measurements by more, nearly always falling short, and sometimes had the wrong sign. Among undoped semimetals it had the measured sign in CoSi, NbP, NbAs, TaAs and ScAs, but on r²SCAN's bands not in Fe₂VAl.", "Doping only moves the Fermi level in the static crystal's bands, which is crude at 10²¹ per cm³. Phonon drag and polarons are left out, and whether the crystal can be so doped or so heated isn't calculated."], "caution": "Some of these results are doubtful; see the notes after them.", "structure": {"cell": {"a": 12.609, "b": 3.386, "c": 10.506, "beta": 116.42}, "sites": [["Pd", "2a", 0, 0, 0], ["Ta", "4i", 0.3194, 0, 0.709], ["Se", "4i", 0.0082, 0, 0.2386], ["Se", "4i", 0.217, 0, 0.1264], ["Se", "4i", 0.3401, 0, 0.4602]], "relaxed_in": "r²SCAN+rVV10", "starting_structure": "a calculated one from the Materials Project"}, "values": {"net_doping_per_cm3": [1e+18, 1e+19, 1e+20, 1e+21], "seebeck_coefficient_microvolt_per_K": {"300 K": [-15, -15, -15, -7], "600 K": [-15, -15, -16, -17], "900 K": [-14, -14, -16, -25]}, "seebeck_coefficient_with_scattering_by_density_of_states_microvolt_per_K": {"300 K": [15, 13, 1, 0], "600 K": [34, 34, 28, 3], "900 K": [36, 36, 35, 15]}, "seebeck_coefficient_by_axis_microvolt_per_K": {"best conducting": {"300 K": [-15, -15, -15, -6], "600 K": [-12, -13, -14, -16], "900 K": [-11, -11, -13, -23]}, "second": {"300 K": [-22, -22, -19, -12], "600 K": [-38, -38, -36, -20], "900 K": [-46, -46, -45, -31]}, "third": {"300 K": [37, 37, 42, -70], "600 K": [21, 21, 18, -91], "900 K": [5, 4, -5, -102]}}, "conductivity_over_relaxation_time_1e18_per_ohm_m_s": {"300 K": [49, 50, 51, 61], "600 K": [51, 51, 52, 61], "900 K": [52, 52, 53, 61]}, "conductivity_over_relaxation_time_by_axis_1e18_per_ohm_m_s": {"best conducting": {"300 K": [130, 130, 130, 160], "600 K": [130, 130, 140, 160], "900 K": [140, 140, 140, 160]}, "second": {"300 K": [16, 16, 17, 21], "600 K": [16, 16, 16, 21], "900 K": [15, 15, 16, 20]}, "third": {"300 K": [1.5, 1.5, 1.4, 1.3], "600 K": [1.6, 1.5, 1.5, 1.8], "900 K": [1.8, 1.8, 1.8, 2.3]}}, "undoped_seebeck_coefficient_microvolt_per_K": {"300 K": -15, "600 K": -15, "900 K": -14}, "undoped_seebeck_coefficient_with_scattering_by_density_of_states_microvolt_per_K": {"300 K": 15, "600 K": 34, "900 K": 36}, "undoped_seebeck_coefficient_by_axis_microvolt_per_K": {"best conducting": {"300 K": -15, "600 K": -12, "900 K": -11}, "second": {"300 K": -22, "600 K": -38, "900 K": -46}, "third": {"300 K": 37, "600 K": 21, "900 K": 6}}, "undoped_conductivity_over_relaxation_time_1e18_per_ohm_m_s": {"300 K": 49, "600 K": 51, "900 K": 52}, "undoped_conductivity_over_relaxation_time_by_axis_1e18_per_ohm_m_s": {"best conducting": {"300 K": 130, "600 K": 130, "900 K": 140}, "second": {"300 K": 16, "600 K": 16, "900 K": 15}, "third": {"300 K": 1.5, "600 K": 1.6, "900 K": 1.8}}, "undoped_carriers_of_each_sign_per_cm3": {"300 K": 3.3e+20, "600 K": 3.7e+20, "900 K": 4.3e+20}, "fermi_level_above_the_conduction_band_bottom_eV": {"300 K": [0.06, 0.06, 0.07, 0.2], "600 K": [0.05, 0.05, 0.07, 0.2], "900 K": [0.04, 0.04, 0.06, 0.19]}, "conductivity_mass_in_electron_masses": {"300 K": [0.5, 0.5, 0.51, 0.62], "600 K": [0.55, 0.55, 0.55, 0.66], "900 K": [0.61, 0.61, 0.62, 0.72]}, "seebeck_mass_in_electron_masses": {"300 K": [1.7, 1.6, 1.6, 0.88], "600 K": [1.4, 1.4, 1.3, 0.96], "900 K": [1.2, 1.2, 1.2, 1.0]}, "highest_power_factor_over_relaxation_time_1e10_W_per_m_K2_s": {"300 K": 1.1, "600 K": 1.8, "900 K": 3.8}, "doping_at_that_power_factor_per_cm3": {"300 K": 2e+19, "600 K": 5e+20, "900 K": 1e+21}, "seebeck_coefficient_at_that_power_factor_microvolt_per_K": {"300 K": -15, "600 K": -18, "900 K": -25}, "overlap_of_these_bands_eV": 0.34}, "ground_state": {"method": "r²SCAN+rVV10", "program": "dft", "energy_above_hull_meV_per_atom": 0, "magnetic_order": "none"}, "notes_on_the_results": {"notes": ["The undoped crystal's own electrons and holes change the coefficient by 10 μV/K or more up to 10²¹ per cm³ at 300 K, up to 10²¹ at 600 K and up to 10²¹ at 900 K, and the second set's often at heavier doping and lower temperature too. Those values hang on the overlap, and on giving electrons and holes the same relaxation time. r²SCAN can close a real gap.", "The bands have an overlap of 0.34 eV, against an overlap of 0.35 eV without spin–orbit coupling. A narrow gap or an overlap can change much with the method, and these results with it.", "Within 0.3 eV of their bottom, the conduction bands have minima at a point near k = (0, 0.52, 0) (2 valleys) and at the zone-boundary point k = (1, 0, −0.5) (one valley, 0.10 eV higher). Here k is in the reciprocal axes of the conventional cell. Valleys with a barrier of under 15 meV between them count as one. Where two bands cross, the interpolation can make the crossing look like a valley.", "The sums count the calculated bands' states within 1.2 eV of the band edges, with BoltzTraP2's limit on the Fermi function's argument (fd._FD_XMAX) set to 60. For the second set, our script finds the mean squared velocity at each energy in bins of 0.005 meV, on up to eight randomly shifted k-meshes.", "BoltzTraP2 interpolated the bands from 1,273 k-points that symmetry leaves distinct, and misses further points near the edges by about 2 meV. The crystal's lattice planes lie up to 9.4 Å apart, so each k-point near a band edge was put on a line of 12 across the zone, at right angles to those planes. As a check, the sums were repeated with lines of half as many, and with a Fourier series that is smoother from one line to the next, and on a coarser mesh of the interpolated bands, each time with other random shifts. That changes the given tables of Seebeck coefficients and conductivities by 3% or less, with a coefficient's size taken as at least 86 μV/K and at most 500.", "If the real crystal has a gap, even HSE06 may leave it too narrow or closed, since the structure was relaxed without one, which can move the bonds that set it.", "The undoped values hang on the overlap, and the coefficient above all on the assumption that electrons and holes have the same relaxation time. At 300, 600 and 900 K the two sets disagree even in its sign, so the bands alone don't settle it.", "The values without an axis are for grains of all orientations side by side. In so low a symmetry the axes are the conductivity's principal ones, which are found anew at each doping and temperature. It can conduct under 5% as well along the third as it does at best, so the coefficient there is of little use, and a few carriers of the other sign can set it.", "The highest power factor is sought among the dopings of 10¹⁷ to 10²¹ per cm³ that give the coefficient the carriers' own sign, and leave the Fermi level within 0.5 eV of the overlap. At 900 K it is still rising at one of those limits. At 300, 600 and 900 K its coefficient is under 100 μV/K in size, so the carriers' own conduction of heat would leave a poor thermoelectric."]}, "run_times": {"this_property": ["r²SCAN single point (9 atoms, 54 k-points): 8 s on 4 vCPUs (AMD EPYC).", "r²SCAN single point (9 atoms, 432 k-points): 17 s on 16 vCPUs (AMD EPYC).", "r²SCAN single point with band energies, 3 runs (9 atoms, 225 k-points): from 10 s (bands at 73 k-points) to 34 s (bands at 1,020 k-points) on 16 vCPUs (AMD EPYC), summing to 64 s.", "r²SCAN single point with band energies (9 atoms, 225 k-points, bands at 26 k-points): 17 s on 4 vCPUs (AMD EPYC).", "r²SCAN+SOC single point with band energies, 6 runs (9 atoms, 288 k-points): from 43 s (bands at 64 k-points) to 3.9 min (bands at 244 k-points) on 16 vCPUs, summing to 12 min.", "BoltzTraP2, band interpolation and Boltzmann transport, 4 runs (9 atoms, 7 bands): from 10 s (931 irreducible k-points) to 28 s (1,273 irreducible k-points) on 4 vCPUs (AMD EPYC), summing to 70 s.", "BoltzTraP2, band interpolation and search for valleys (9 atoms, 7 bands, 547 irreducible k-points): 4 s on 4 vCPUs (AMD EPYC).", "Together these used 3.6 vCPU-hours."]}}